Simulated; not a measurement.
{"formula": "SrMg5P4", "space_group": "P-3m1", "property": "refractive index and optical absorption", "method": {"name": "r²SCAN by independent particles, moved to HSE06's gap, without excitons, local fields, phonons or spin–orbit coupling", "program": "dft", "known_error": "In our tests on 54 crystals with direct gaps over 1.2 eV, it missed the refractive index measured below the gap by 3% on average, while Abbe numbers were about a quarter too high, and absorption near the edge was often only half the measured."}, "notes": ["The onsets share the error of HSE06's gap. In our tests on 150 semiconductors to which it gave 1 to 4 eV, HSE06 missed the measured gap by 0.3 eV on average, and was up to about 1 eV too narrow in ionic ones.", "The remaining notes are on the crystal's structure and ground state.", "The gap in r²SCAN is typically 20 to 30% too narrow, by our tests."], "values": {"refractive_index_at_long_wavelengths": 2.72, "electronic_permittivity": 7.4, "refractive_index_at_589_nm": 3.0, "refractive_index_at_589_nm_by_polarisation": {"across c": 2.96, "along c": 3.09}, "birefringence_at_long_wavelengths": 0.07, "birefringence_at_589_nm": 0.122, "abbe_number": null, "onset_of_direct_absorption_at_1_per_μm_eV": 2.75, "onset_above_band_gap_eV": 0.85, "onset_of_direct_absorption_at_10_per_μm_eV": 2.94, "direct_absorption_at_589_nm_per_μm": 0, "efficiency_of_an_ideal_solar_cell_0.5_μm_thick_by_direct_absorption_percent": 5.4}, "structure": {"cell": {"a": 4.221, "c": 13.795}, "sites": [["Sr", "1a", 0, 0, 0], ["Mg", "1b", 0, 0, 0.5], ["Mg", "2d", "1/3", "2/3", 0.1974], ["Mg", "2d", "1/3", "2/3", 0.666], ["P", "2d", "1/3", "2/3", 0.3894], ["P", "2d", "1/3", "2/3", 0.8585]], "relaxed_in": "r²SCAN", "starting_structure": "a calculated one, made by putting other elements into a structure from the Materials Project or the Crystallography Open Database and relaxing it with the learned potential PET-OMat"}, "ground_state": {"method": "r²SCAN", "program": "dft", "energy_above_hull_meV_per_atom": 25, "magnetic_order": "none"}, "notes_on_the_results": {"notes": ["Every transition is moved up by 0.24 eV, which makes the least direct gap 2.64 eV, as in HSE06. The band gap in HSE06 is 1.90 eV, and without phonons nothing is absorbed between the two.", "The transition across r²SCAN's least direct gap, at L, is weak: its Kane energy 2|p|²/m is 0.23 eV, as a mean over polarisations (0.35 across c and 0.00 along c). The first transition at that point whose mean Kane energy is 1 eV or more lies 0.27 eV higher.", "The polarisations' onsets lie close together: their spread, from where one reaches 1 per μm to where all do, is 0.02 eV.", "Up to 10 eV, the mean ε₂, smoothed by 0.1 eV, has a peak of 17 at 4.6 eV.", "The mean index rises by 0.2929 from 656 to 486 nm, for an Abbe number of 6.9, which doesn't count, since the crystal absorbs at or near those wavelengths.", "Sunlight (AM1.5G) offers 16.9 mA/cm² above the band gap of 1.90 eV, of which a film 500 nm thick on a mirror, with no reflection at its front, absorbs 3.8 by direct transitions. With only the radiative loss of a perfect absorber with that gap, a film's efficiency would be 5.4%. With so indirect a gap a real film also absorbs with a phonon's help, as silicon does, and could be far more efficient."]}, "run_times": {"this_property": ["HSE06 single point (10 atoms, 72 k-points): 11 s on 16 vCPUs (AMD EPYC).", "r²SCAN single point with independent-particle optics, 2 runs (10 atoms, 98 k-points): 8 s (1 k-point for the optics, 22 empty bands) and 4.2 min (46 empty bands, k·p interpolation between the k-points) on 4 vCPUs (AMD EPYC).", "Together these used 20 vCPU-minutes."]}}